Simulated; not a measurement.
{"formula": "Li2BiS3", "space_group": "P-1", "property": "orbital make-up of the electronic states", "method": {"name": "r²SCAN, with Löwdin's projections of the states", "program": "our DFT code", "known_error": "In our tests on 61 crystals, our DFT code and VASP agreed within 0.05 eV on a centre and 1 point on a share nine times in ten, but another choice of orbitals often changes a share by 10 to 60% of itself, and typically moves a centre by 0.1 eV, or by 0.3 for an early metal's d and 0.7 for a metal's p."}, "notes": ["Our DFT code projects the states on free atoms' orbitals, made orthogonal by Löwdin's method, and our own script averages over energy, so counts and shares are approximate.", "A shell's centre is the mean energy of the middle 80% of its filled states, over all its element's atoms, and its marks are the means around their 10% and 90% points. Its count includes its share of the bonds, so a formally empty shell has one too.", "Energies are from the valence-band top, and states are counted down to −17 eV. A shell may have gaps between its marks, so its centre is a mean and needn't be a level. Weight in a distant band can pull a mark far out, and the centre too.", "The shares of the highest filled and the lowest empty state are means over any states that are degenerate with them. Those within 0.3 eV can differ, since a flatter band nearby can outweigh that state.", "The rest of the states lies in shells that aren't named, such as most elements' outer s, or in no orbital, as between the atoms. Most metals' empty p shells aren't projected on, so their neighbours' counts and shares take in part of that weight.", "These states are calculated without spin–orbit coupling, which would split Bi 6p.", "The remaining notes are on the crystal's structure and ground state.", "Without spin–orbit coupling, the gap in r²SCAN of a compound of Pb, Bi or Po can be far wider than the real one, as it is in PbTe and Bi₂Te₃.", "With spin–orbit coupling a gap in r²SCAN is usually too narrow, so it needn't be nearer the real one than the gap without."], "caution": "The crystal's structure or ground state is in some doubt; see the notes after the results.", "structure": {"cell": {"a": 5.88, "b": 6.78, "c": 7.365, "alpha": 78.26, "beta": 69.19, "gamma": 73.48}, "sites": [["Li", "2i", 0.1006, 0.115, 0.2956], ["Li", "2i", 0.2353, 0.6963, 0.0369], ["Bi", "2i", 0.3246, 0.2766, 0.5912], ["S", "2i", 0.1165, 0.7427, 0.3785], ["S", "2i", 0.1542, 0.3731, -0.002], ["S", "2i", 0.4467, 0.9002, 0.7521]], "relaxed_in": "r²SCAN", "starting_structure": "a calculated one from the Alexandria database"}, "values": {"filled_shells": {"Bi 6s": {"electrons_per_atom": 1.9, "centre_eV": -10.18, "lower_mark_eV": -13.6, "upper_mark_eV": -4.2}, "Bi 6p": {"electrons_per_atom": 2.2, "centre_eV": null, "lower_mark_eV": null, "upper_mark_eV": -1.6}, "S 3p": {"electrons_per_atom": 4.8, "centre_eV": -2.29, "lower_mark_eV": -4.7, "upper_mark_eV": -0.7}}, "shares_within_0.3_eV_of_the_valence_band_top_percent": {"S 3p": 88, "Bi 6s": 5, "Bi 6p": 4, "the rest": 3}, "shares_within_0.3_eV_of_the_conduction_band_bottom_percent": {"Bi 6p": 52, "S 3p": 30, "Bi 6s": 5, "the rest": 13}, "shares_of_the_highest_filled_state_percent": {"S 3p": 92, "Bi 6s": 4, "Bi 6p": 2, "the rest": 2}, "shares_of_the_lowest_empty_state_percent": {"Bi 6p": 58, "S 3p": 25, "Bi 6s": 5, "the rest": 12}}, "ground_state": {"method": "r²SCAN", "program": "our DFT code", "energy_above_hull_meV_per_atom": 46, "magnetic_order": "none"}, "notes_on_the_results": {"notes": ["Part of Bi 6p lies far down, among the s bands, which pull its lower mark down to −11.4 eV, and can pull its centre too, which comes out at −4.04 eV, so neither is given as a value.", "The remaining notes are on the crystal's structure and ground state.", "Learned potentials relaxed some other structures of this formula and put them higher, and DFT didn't calculate them, so one may still be lower."]}, "run_times": {"this_property": ["Our DFT code, r²SCAN single point with density of states (12 atoms, 80 k-points, 792-point k-mesh for the density of states): 62 s on 16 vCPUs (Intel Xeon)."]}}